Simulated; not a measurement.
{"kind": "the pinning of a ferroelectric domain wall by a point defect", "material": "LiTaO₃", "phase": "the lithium niobate structure (R3c, on hexagonal axes), whose non-polar parent is R-3c", "condition": "on its own relaxed lattice", "wall": "180° wall on (11-20), the Y wall", "defect": "a proton bound to O, with a charge of +1", "site": "at (0.25, 0.625, 0.875) of the non-polar parent's rhombohedral cell", "method": "Plane-wave PAW DFT at 0 K, with no applied field and no zero-point energy, in our DFT code, whose builds are named with the runs below. The main method is r²SCAN+rVV10, on whose forces the structures were relaxed. The periodic cell has 220 sites and two walls, and is 28 Å long. Its vectors are held at the clean cell's, midway through a step. The defect repeats every 8.9 Å along the wall, one to 81 Å², and every energy is for that area. A uniform background balances its charge, with no correction. Its images make a charged sheet, whose field can attract a wall that is more polarisable than a domain. One wall was put at 4 places, 2.6 Å apart. At each, the defect began on its own site, wherever the switching had carried that, and its diffusion wasn't searched. Deep in a domain the defect lies 8.0 Å or more from either wall. Each time DFT relaxed it, the learned potential PET-MAD then relaxed 11 shaken copies, and DFT tried the lowest other forms that it found, and those from the wall's other places, if any. A wall's stated distance leaves out any slide or lean of under a fifth of a step. At its lowest place, the host's moves and any empty site count from a clean cell whose wall lies only about there, which can shift them by 0.1 Å or more. A climbing elastic band joins each place to the next. It began on the clean wall's path, and on another too where PET-MAD found a lower one from other orders of the moving rows. The values in r²SCAN, PBEsol, LDA and HSE06 are single points on the main method's structures, stretched to each one's own lattice, which tend to agree better than separate relaxations would. Our DFT code's energies are on a shifted 2×2×1 k-mesh, at a cutoff of 540 eV (510 in HSE06). Its search for lower electronic states was on for each of those points, which were closed shells, without spin.", "numerical_checks": "For 55 cases in AlN, GaN and ZnO, a cell of 1.5 or 2 times the area, with longer columns, changed 54 bindings by 0.012 eV on average (7% of their mean size, and 0.15 eV at most, though some under 0.04 eV rose by half or more), and one by 0.22 eV, or 46% (GaN's N vacancy with a charge of +3, which took another form in the wider cell). But the barrier through the defect, less the clean wall's, fell in 46 of the 47 that have one, on average by about 100% of its mean size, and in nine enough to change its sign. For three defects in PbTiO₃, at 2.25 times the area, those two changes were 27% and 87%. For six at HfO₂'s Pbca wall, at twice the area, they were 7% and 104%, and for a charged vacancy the second changed sign. At another of HfO₂'s (010) walls three bindings fell by 8 to 38%, most for a charged vacancy that had held the wall partway through a step. So barriers, and such bindings, hold only for the cell that is named. Other walls of fluorites, and the niobates, hadn't been compared so. In 16 cases VASP's bindings on the same structures differed by 4% on average. Three times as many shaken copies changed none of 15 defects in AlN, HfO₂ and PbTiO₃ by over 1 meV, but shakes can miss a lower form altogether. Only fluorites can have had such starts, and the method says if they did. ", "series": ["The 180° wall on (11-20), the Y wall, in LiTaO₃, on its own relaxed lattice, with a defect at (0.25, 0.625, 0.875) of the non-polar parent's rhombohedral cell, in a supercell of 220 sites, changing the defect"], "lab_check": "No measured barrier or binding energy was found, nor any directly measured wall energy, so those are unchecked. The main method met all three marks on walls' structure, which were set beforehand. Across LiNbO₃'s Y wall Nb's shift changes by 55.5 pm, against an imaged 55 (1% more), and goes from −90% to +90% in 4.8 Å, against 2.6 to 5.2 (arXiv:1807.06525). The Y wall is 11% lower than the X wall, and is the one that real domains favour (as quoted in arXiv:1611.02059).", "doubts": ["Some of these results are doubtful; see the notes after them."], "frame": "The wall lies in the xy plane, with the domain A above it and B below, and a step moves it upwards, so that B grows. From the non-polar parent, A's cations are shifted against its anions towards +x, and B's towards −x, and at a 90° wall both towards +z as well. A row is a line of atoms along x.", "meanings": "The binding energy is how far the lowest of the wall's places lies below the defect deep in the domain that it prefers. It's about zero or negative for a defect that repels the wall. The highest climb is the largest rise from any place to a later one as the wall passes, where steps beyond those calculated are taken to have the clean barrier.", "binding_energy_eV": {"r²SCAN+rVV10": 0.09, "r²SCAN": 0.084, "PBEsol": 0.098, "LDA": 0.112, "HSE06": 0.088}, "energy_deep_in_B_less_that_deep_in_A_eV": {"r²SCAN+rVV10": 0.007, "r²SCAN": 0.006, "PBEsol": 0.003, "LDA": 0.003, "HSE06": 0.004}, "clean_wall's_barrier_eV": {"r²SCAN+rVV10": 0.13, "r²SCAN": 0.116, "PBEsol": 0.105, "LDA": 0.126, "HSE06": 0.099}, "barrier_of_the_step_through_the_defect_upwards_and_downwards_eV": {"r²SCAN+rVV10": [0.068, 0.056], "r²SCAN": [0.057, 0.047], "PBEsol": [0.056, 0.044], "LDA": [0.073, 0.057], "HSE06": [0.044, 0.036]}, "highest_climb_to_pass_the_defect_upwards_and_downwards_eV": {"r²SCAN+rVV10": [0.669, 0.653], "r²SCAN": [0.64, 0.622], "PBEsol": [0.681, 0.663], "LDA": [0.737, 0.715], "HSE06": [0.634, 0.613]}, "agreement": "The methods agree on the sign of the defect's binding energy to the wall, and span 25% of the largest value. The methods agree on the sign of the barrier of the step through the defect, as the mean of its two directions, less the clean wall's, and span 20% of the largest value. The methods agree on the sign of the highest climb to pass the defect, in the harder direction, less the clean wall's barrier, and span 14% of the largest value.", "as_the_wall_passes": {"states": ["defect deep in A", "wall 2.3 Å below the proton's anion", "top of band 1", "wall 0.3 Å above the proton's anion", "top of band 2", "wall 2.9 Å above the proton's anion", "top of band 3", "wall 5.4 Å above the proton's anion", "defect deep in B"], "energies_eV": {"r²SCAN+rVV10": [0.0, -0.09, 0.579, -0.073, -0.006, -0.061, 0.102, 0.019, 0.007], "r²SCAN": [0.0, -0.084, 0.556, -0.066, -0.009, -0.056, 0.092, 0.019, 0.006], "PBEsol": [0.0, -0.098, 0.583, -0.08, -0.024, -0.067, 0.064, 0.015, 0.003], "LDA": [0.0, -0.112, 0.624, -0.091, -0.017, -0.074, 0.074, 0.014, 0.003], "HSE06": [0.0, -0.088, 0.546, -0.067, -0.023, -0.059, 0.068, 0.017, 0.004]}}, "in_r²SCAN+rVV10": {"clean_wall_energy_mJ_per_m2": 84, "single_domain": {"lattice_Å": {"a": 5.117, "c": 13.766}, "change_of_polarisation_as_the_wall_passes_by_Berry_phases_µC_per_cm2": 121.4}, "deep_in_A": {"a proton bound to O": {"distances_to_the_nearest_counter_ions_Å": [0.99, 1.77], "Bader_charge": 0.6}, "furthest_move_of_a_host_atom": "Li, by 0.20 Å"}, "deep_in_B": {"a proton bound to O": {"distances_to_the_nearest_counter_ions_Å": [0.99, 1.75], "Bader_charge": 0.6}, "furthest_move_of_a_host_atom": "Li, by 0.21 Å"}, "at_the_lowest_of_the_wall's_places": {"a proton bound to O": {"distances_to_the_nearest_counter_ions_Å": [0.99, 1.69], "Bader_charge": 0.62}, "furthest_move_of_a_host_atom": "Li, by 1.06 Å"}}, "from_the_last_filled_level_to_the_first_empty_one_on_the_k-mesh_deep_in_A_deep_in_B_and_at_the_lowest_place_eV": {"r²SCAN+rVV10": [4.18, 4.2, 4.13], "HSE06": [5.22, 5.23, 5.15], "with_the_walls_and_no_defect": {"r²SCAN+rVV10": 4.18, "HSE06": 5.21}}, "structure_in_r²SCAN+rVV10": {"about": "The atoms within 3.9 Å of the defect at the lowest of the wall's places, in Å from it.", "atoms": ["H 0.000 0.000 0.000", "O 0.747 -0.060 0.653", "O -1.297 0.221 -1.062", "Li 1.518 1.613 -0.168", "O 0.972 -1.220 -1.807", "Li -1.906 -1.468 -0.214", "O -1.486 1.344 1.476", "Ta -0.250 0.094 2.505", "Ta 2.137 -1.519 -0.248", "O -1.491 -1.351 1.727", "O 0.999 1.506 -2.101", "Ta -0.281 0.060 -2.762", "Ta -2.485 1.565 -0.183", "O 0.888 -2.866 0.483", "O 3.144 0.079 -0.821", "O 0.822 3.181 0.809", "O -1.451 3.061 -0.817", "O 0.812 1.585 3.020", "O -1.387 -3.084 -1.153", "O 0.813 -1.242 3.346", "O -3.717 0.074 0.435", "O 3.096 -1.577 1.454", "O 3.111 1.704 1.367", "Li 2.671 0.073 -2.773"]}, "notes_on_the_results": {"doubts": ["The lowest place is at an end of the range, so a deeper one may lie beyond it."]}, "run_times": ["r²SCAN+rVV10 relaxation of the unit cell in our DFT code, with starts or steps proposed by the learned potential PET-MAD, and its Berry phases (10 atoms): 64 s on 8 vCPUs (AMD EPYC).", "r²SCAN+rVV10 relaxations and elastic bands of a clean wall in our DFT code, with starts or steps proposed by the learned potential PET-MAD (110 atoms): 1,452 s on 8 vCPUs (AMD EPYC).", "r²SCAN+rVV10 single points in our DFT code, with a search for lower electronic states, 3 runs (110 to 221 atoms): 702 to 2,574 s each on 16 vCPUs (AMD EPYC, Intel Xeon).", "r²SCAN+rVV10 relaxations and elastic bands of the clean wall in the defect's cell, in our DFT code, with starts or steps proposed by the learned potential PET-MAD (220 atoms): 5,614 s on 32 vCPUs (Intel Xeon).", "r²SCAN+rVV10 relaxations of the defect with the wall at one place, in our DFT code, with starts or steps proposed by the learned potential PET-MAD, 6 runs (221 atoms): 594 to 1,428 s each on 16 vCPUs (AMD EPYC, Intel Xeon).", "r²SCAN+rVV10 relaxations in our DFT code, where the defect's forms at the wall's places differed, from each other's (221 atoms): 3,813 s on 16 vCPUs (Intel Xeon).", "r²SCAN+rVV10 elastic bands of one step of the wall, in our DFT code, with starts or steps proposed by the learned potential PET-MAD, 3 runs (221 atoms): 1,916 to 6,185 s each on 16 vCPUs (Intel Xeon).", "r²SCAN relaxation of the unit cell in our DFT code, with starts or steps proposed by the learned potential PET-MAD, and its Berry phases (10 atoms): 80 s on 8 vCPUs (AMD EPYC).", "r²SCAN single points in our DFT code, with a search for lower electronic states, 2 runs (220 to 221 atoms): 2,292 to 3,178 s each on 16 vCPUs (AMD EPYC 9755, Intel Xeon Platinum 8488C).", "PBEsol relaxation of the unit cell in our DFT code, with starts or steps proposed by the learned potential PET-MAD, and its Berry phases (10 atoms): 60 s on 8 vCPUs (AMD EPYC).", "PBEsol single points in our DFT code, with a search for lower electronic states, 2 runs (220 to 221 atoms): 379 to 534 s each on 16 vCPUs (AMD EPYC, AMD EPYC 9755).", "LDA relaxation of the unit cell in our DFT code, with starts or steps proposed by the learned potential PET-MAD, and its Berry phases (10 atoms): 52 s on 8 vCPUs (AMD EPYC).", "LDA single points in our DFT code, with a search for lower electronic states, 2 runs (220 to 221 atoms): 271 to 1,109 s each on 16 vCPUs (AMD EPYC, AMD EPYC 9755).", "HSE06 relaxation of the unit cell in our DFT code, with starts or steps proposed by the learned potential PET-MAD (10 atoms): 95 s on 8 vCPUs (AMD EPYC).", "HSE06 single points in our DFT code, with a search for lower electronic states (220 atoms): 123 s on one H100.", "HSE06 single points in our DFT code, with a search for lower electronic states (221 atoms): 11,240 s on 32 vCPUs (Intel Xeon)."]}